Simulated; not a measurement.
{"formula": "CuGa2AsTe2", "space_group": "I-4m2", "property": "Seebeck coefficient against doping and temperature", "of": {"carriers": "electrons"}, "method": {"name": "Boltzmann equation at a constant relaxation time, on HSE06's bands with spin–orbit coupling, as our own script fitted them to its levels and r²SCAN's", "program": "The DFT code and BoltzTraP2 26.3.1", "known_error": "In our tests on 16 doped crystals with gaps under 1 eV in r²SCAN, it missed 66 measured coefficients by 20 μV/K in the median, and nine in ten by under 70. Our checks add no k-points between the lines that a note describes, so a value can occasionally be off by several times what they show, above all where many bands cross near an edge, as in a supercell."}, "notes": ["Each mass is that of one parabolic band with as many electrons and the same conductivity or Seebeck coefficient. Those are of the electrons alone, and count the undoped crystal's own among them.", "The values without an axis are for grains of all orientations side by side.", "While one sign of carrier conducts, the coefficient depends on how the relaxation time changes with energy, and not on its length. The second set of values has scattering in proportion to the density of states, which in doped crystals missed measurements by more, nearly always falling short, and sometimes had the wrong sign.", "Doping only moves the Fermi level in the static crystal's bands, which is crude at 10²¹ per cm³. Phonon drag and polarons are left out, and whether the crystal can be so doped or so heated isn't calculated.", "The remaining notes are on the crystal's structure and ground state.", "The ground state's two gaps alone don't show whether spin–orbit coupling has inverted the bands.", "r²SCAN+rVV10 puts Cu's and Ag's filled d levels too high, so such a compound's gap is typically 0.6 to 1.1 eV too narrow, and can close.", "With spin–orbit coupling a gap in r²SCAN+rVV10 is usually too narrow, unless the bands are inverted, so it needn't be nearer the real one than the gap without."], "caution": "Some of these results are doubtful; see the notes after them.", "structure": {"cell": {"a": 4.141, "c": 17.755}, "sites": [["Cu", "2a", 0, 0, 0], ["Ga", "4e", 0, 0, 0.3266], ["As", "2c", 0, 0.5, 0.25], ["Te", "4f", 0, 0.5, 0.582]], "relaxed_in": "r²SCAN+rVV10", "starting_structure": "a calculated one, made by putting other elements into a structure from the Materials Project or the Crystallography Open Database and relaxing it with the learned potential PET-OMat"}, "values": {"net_doping_per_cm3": [1e+18, 1e+19, 1e+20, 1e+21], "seebeck_coefficient_microvolt_per_K": {"300 K": [-200, -136, -90, null], "600 K": [-418, -267, -154, null], "900 K": [-525, -358, -199, null]}, "seebeck_coefficient_with_scattering_by_density_of_states_microvolt_per_K": {"300 K": [-122, 21, -14, null], "600 K": [-240, -69, -13, null], "900 K": [-334, -154, -40, null]}, "seebeck_coefficient_by_axis_microvolt_per_K": {"a": {"300 K": [-201, -141, -92, null], "600 K": [-425, -274, -157, null], "900 K": [-532, -364, -204, null]}, "c": {"300 K": [-196, -124, -84, null], "600 K": [-400, -250, -145, null], "900 K": [-507, -341, -188, null]}}, "conductivity_over_relaxation_time_1e18_per_ohm_m_s": {"300 K": [0.31, 2.2, 14, null], "600 K": [0.2, 1.7, 14, null], "900 K": [0.16, 1.5, 13, null]}, "conductivity_over_relaxation_time_by_axis_1e18_per_ohm_m_s": {"a": {"300 K": [0.31, 2.2, 16, null], "600 K": [0.21, 1.8, 15, null], "900 K": [0.17, 1.6, 14, null]}, "c": {"300 K": [0.3, 2.0, 12, null], "600 K": [0.18, 1.5, 11, null], "900 K": [0.13, 1.2, 9.9, null]}}, "undoped_seebeck_coefficient_microvolt_per_K": {"600 K": -421, "900 K": -292}, "undoped_seebeck_coefficient_with_scattering_by_density_of_states_microvolt_per_K": {"600 K": -626, "900 K": -406}, "undoped_seebeck_coefficient_by_axis_microvolt_per_K": {"a": {"600 K": -418, "900 K": -299}, "c": {"600 K": -430, "900 K": -273}}, "undoped_conductivity_over_relaxation_time_1e18_per_ohm_m_s": {"600 K": 0.0013, "900 K": 0.039}, "undoped_conductivity_over_relaxation_time_by_axis_1e18_per_ohm_m_s": {"a": {"600 K": 0.0014, "900 K": 0.041}, "c": {"600 K": 0.0012, "900 K": 0.033}}, "undoped_carriers_of_each_sign_per_cm3": {"600 K": 4900000000000000.0, "900 K": 1.8e+17}, "fermi_level_above_the_conduction_band_bottom_eV": {"300 K": [0.03, 0.13, 0.26, null], "600 K": [-0.06, 0.07, 0.23, null], "900 K": [-0.2, -0.02, 0.19, null]}, "conductivity_mass_in_electron_masses": {"300 K": [0.092, 0.13, 0.2, null], "600 K": [0.14, 0.16, 0.21, null], "900 K": [0.19, 0.19, 0.22, null]}, "seebeck_mass_in_electron_masses": {"300 K": [0.096, 0.25, 0.69, null], "600 K": [0.28, 0.39, 0.68, null], "900 K": [0.5, 0.54, 0.69, null]}, "highest_power_factor_over_relaxation_time_1e10_W_per_m_K2_s": {"300 K": 12, "600 K": 34, "900 K": 57}, "doping_at_that_power_factor_per_cm3": {"300 K": 2e+20, "600 K": 2e+20, "900 K": 2e+20}, "seebeck_coefficient_at_that_power_factor_microvolt_per_K": {"300 K": -75, "600 K": -123, "900 K": -142}, "with_a_coefficient_of_at_least_100_microvolt_per_K": {"highest_power_factor_over_relaxation_time_1e10_W_per_m_K2_s": {"300 K": 10}, "doping_at_that_power_factor_per_cm3": {"300 K": 7e+19}, "seebeck_coefficient_at_that_power_factor_microvolt_per_K": {"300 K": -101}}, "gap_of_these_bands_eV": 0.77}, "ground_state": {"method": "r²SCAN+rVV10", "program": "dft", "energy_above_hull_meV_per_atom": 17, "magnetic_order": "none"}, "notes_on_the_results": {"notes": ["The bands are r²SCAN's, corrected by a fit to HSE06's own levels at 49 k-points. Near the edges the fit misses a point that is left out of it by about 7 meV, on average.", "The bands have a gap of 0.77 eV, against a gap of 0.28 eV in r²SCAN with spin–orbit coupling. HSE06 was made self-consistent on a thin k-mesh, which can widen a narrow gap by about 0.05 eV.", "Within 0.3 eV of their bottom, the conduction bands have minima at Γ (one valley), at a point near k = (0.36, 0, 0.99) (4 valleys, in one spin–orbit branch, 0.14 eV higher) and at a point near k = (0.35, 0, 1) (4 valleys, in one spin–orbit branch, 0.16 eV higher). Here k is in the reciprocal axes of the conventional cell. Valleys with a barrier of under 15 meV between them count as one. Where the coupling parts the spins, a valley that is named for a point may lie beside it. Where two bands cross, the interpolation can make the crossing look like a valley.", "The sums count the calculated bands' states within 1.2 eV of the band edges, with BoltzTraP2's limit on the Fermi function's argument (fd._FD_XMAX) set to 60. For the second set, our script finds the mean squared velocity at each energy in bins of 0.005 meV, on up to eight randomly shifted k-meshes.", "BoltzTraP2 interpolated the bands from 474 k-points that symmetry leaves distinct, and misses further points near the edges by about 1 meV. The crystal's lattice planes lie up to 8.9 Å apart, so each k-point near a band edge was put on a line of 12 across the zone, at right angles to those planes. As a check, the sums were repeated with lines of half as many, and with a Fourier series that is smoother from one line to the next, each time with other random shifts. That changes the given tables of Seebeck coefficients and conductivities by 5% or less, with a coefficient's size taken as at least 86 μV/K and at most 500.", "The undoped crystal's own electrons and holes change the coefficient by 10 μV/K or more up to 10¹⁸ per cm³ at 900 K, and the second set's often at heavier doping and lower temperature too. Those values hang on the gap, and on giving electrons and holes the same relaxation time.", "The undoped values hang on the gap, and the coefficient above all on the assumption that electrons and holes have the same relaxation time. At 600 K they hold only for a perfect crystal, since a real one's defects can outnumber so few carriers. At 300 K so few carriers cross the gap that they aren't given.", "A null Seebeck coefficient at one doping is where the Fermi level would lie over 0.5 eV beyond the gap, which wasn't calculated.", "The highest power factor is sought among the dopings of 10¹⁷ to 10²¹ per cm³ that give the coefficient the carriers' own sign, and leave the Fermi level within 0.5 eV of the gap. At 300 K its coefficient is under 100 μV/K in size, so the carriers' own conduction of heat would leave a poor thermoelectric."]}, "run_times": {"this_property": ["r²SCAN single point, 2 runs (6 atoms): 8 s (64 k-points) and 9 s (243 k-points) on 4 vCPUs (AMD EPYC).", "r²SCAN single point with band energies, 2 runs (6 atoms, 144 k-points): 13 s (bands at 13 k-points) and 16 s (bands at 87 k-points) on 4 vCPUs (AMD EPYC).", "r²SCAN+SOC single point with band energies, 3 runs (6 atoms, 147 k-points): from 10 s (bands at 30 k-points) to 19 s (bands at 79 k-points) on 16 vCPUs (AMD EPYC), summing to 47 s.", "r²SCAN+SOC single point with band energies, 5 runs (6 atoms, 147 k-points): from 12 s (bands at 7 k-points) to 50 s (bands at 12 k-points) on 4 vCPUs, summing to 2.5 min.", "Gaussian-process model of a hybrid's correction to the bands, 3 runs: 1 to 2 s each on 4 vCPUs (Intel Xeon), summing to 4 s.", "HSE06+SOC single point with band energies, 2 runs (6 atoms, 25 k-points, light settings): 65 s (bands at 19 k-points) and 1.9 min (bands at 24 k-points) on 16 vCPUs (Intel Xeon).", "r²SCAN+SOC single point with band energies, 2 runs (6 atoms, 147 k-points): 60 s (bands at 143 k-points) and 62 s (bands at 144 k-points) on 16 vCPUs (Intel Xeon).", "BoltzTraP2, band interpolation and Boltzmann transport, 3 runs (6 atoms, 12 bands): from 27 s to 43 s (both of those: 474 irreducible k-points) on 4 vCPUs (AMD EPYC), summing to 1.7 min.", "BoltzTraP2, band interpolation and search for valleys (6 atoms, 12 bands, 193 irreducible k-points): 12 s on 4 vCPUs (AMD EPYC).", "Together these used 1.9 vCPU-hours."]}}